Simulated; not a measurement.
{"formula": "Zr2FeGa8", "space_group": "P4/mmm", "property": "altermagnetism and spin splitting", "method": {"name": "r²SCAN", "program": "dft", "known_error": "Its classing of a given order agreed with a second analysis for all 137 antiferromagnets in our tests, so it is as sure as the calculated order and structure."}, "notes": ["In the calculated order, spins are opposed in all of the Fe–Fe pairs at 4.09 Å and in none at 5.79 Å. The real crystal's pattern can be another.", "The remaining notes are on the crystal's structure and ground state.", "r²SCAN puts the magnetic metals Cr, Fe and Co too low in energy beside many of their compounds, so one that has been made can seem unstable, most of all where that element is among its competing phases.", "r²SCAN can give a metal moments that are too large, or that the real one lacks, and can choose the wrong order."], "structure": {"cell": {"a": 4.093, "c": 10.806}, "sites": [["Zr", "2g", 0, 0, 0.3118], ["Fe", "1a", 0, 0, 0], ["Ga", "2e", 0, 0.5, 0.5], ["Ga", "2h", 0.5, 0.5, 0.3095], ["Ga", "4i", 0, 0.5, 0.1208]], "relaxed_in": "r²SCAN", "starting_structure": "a calculated one, made by putting other elements into a structure from the Materials Project or the Crystallography Open Database and relaxing it with the learned potential PET-OMat"}, "values": {"is_altermagnet": false, "largest_spin_moment_within_a_sphere_μB": 1.58}, "ground_state": {"method": "r²SCAN", "program": "dft", "energy_above_hull_meV_per_atom": 19, "magnetic_order": "antiferromagnetic"}, "notes_on_the_results": {"notes": ["It isn't an altermagnet, since a translation takes one spin's atoms to the other's, which makes the two spins' bands the same at every k-point. None of the orders that were searched is one."]}}